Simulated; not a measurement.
{"formula": "AuTeI", "space_group": "P2_1/c", "property": "relaxed structure and ground state", "method": {"name": "AM05", "program": "VASP 6.6.1", "in_general": "The crystal is relaxed with density functional theory in VASP, a plane-wave PAW code, using AM05, a GGA functional, with spin. DFT starts from a learned potential's guess (PET-MAD or PET-OMat) where that lies near the starting structure, and from the starting structure too where the guess goes far. A few collinear magnetic orders are tried wherever a moment survives, and the relaxation keeps the starting symmetry unless such an order lowers it. All this is at 0 K, for perfectly ordered crystals, without zero-point energy, spin–orbit coupling, a Hubbard U or long-range dispersion forces. VASP gives the energies, forces and stresses, and our own optimiser moves the atoms and the cell, with the stress corrected for the finite cutoff.", "caveats": ["Spin–orbit coupling, which is left out, may narrow this gap. In our tests on 207 iodides, pooled over methods from PBE and r²SCAN to hybrids and G₀W₀, it took 0.2 eV off the gap in the median, and up to 0.5."]}, "caution": "Some of these results are doubtful; see the notes after them.", "structure": {"cell": {"a": 11.647, "b": 7.775, "c": 7.299, "beta": 92.51}, "sites": [["Au", "4e", 0.0264, 0.1329, 0.2569], ["Te", "4e", 0.0973, 0.6418, 0.9498], ["I", "4e", 0.1983, 0.063, 0.0369]], "relaxed_in": "AM05", "starting_structure": "a measured one from the Crystallography Open Database", "before_relaxation": {"space_group": "P2_1/c", "cell": {"a": 7.313, "b": 7.624, "c": 7.255, "beta": 106.26}, "sites": [["Au", "4e", 0.0346, 0.1395, 0.263], ["Te", "4e", 0.172, 0.6301, 0.991], ["I", "4e", 0.3242, 0.0857, 0.1108]]}}, "values": {"volume_Å3_per_atom": 55.03, "density_g_per_cm3": 4.54, "formation_energy_eV_per_atom": -0.118, "band_gap_eV": 1.28, "least_direct_gap_eV": 1.3, "magnetic_order": "none"}, "measured": ["The calculation began from the structure of COD 1510182 (Fenner and Mootz, Journal of Solid State Chemistry, 1978, doi:10.1016/0022-4596(78)90028-2)."], "notes_on_the_results": {"notes": ["Relaxed AuTeI: space group P2_1/c, 12 atoms in the primitive cell, 55.03 Å³ per atom, 4.54 g/cm³", "Neighbours: Au has 3 Te (1 at 2.63, 1 at 2.67 and 1 at 2.69 Å) and 3 I (1 at 2.68, 1 at 3.64 and 1 at 3.66 Å) [AuTe₃I square, angles 76 to 101°]. Te has 3 Au (1 at 2.63, 1 at 2.67 and 1 at 2.69 Å). I has 3 Au (1 at 2.68, 1 at 3.64 and 1 at 3.66 Å). The shortest Au–Au distance is 3.94 Å.", "The strongest bonds, judged by their lengths, form layers, and the shortest contact between those is I–I at 7.14 Å.", "DFT ends in this structure from the starting structure.", "Formation energy: −0.118 eV per atom, from fcc Au (space group Fm-3m), trigonal Te (space group P3_121) and solid I₂ (space group Cmce).", "Magnetism: no moments survive from a start with parallel spins.", "Band gap (AM05): 1.28 eV, indirect, from a point near k = (0.5, 0.33, −0.33) to a point near k = (0, 0.4, 0). The least direct gap is 1.30 eV, at a point near k = (0, 0.4, 0). Spin–orbit coupling, which is left out, may narrow this gap. In our tests on 207 iodides, pooled over methods from PBE and r²SCAN to hybrids and G₀W₀, it took 0.2 eV off the gap in the median, and up to 0.5. Here k is in the reciprocal axes of the conventional cell."], "on_the_method": {"caveats": ["Its layers, chains or molecules are all but unbound in this functional, so its volume probably depends on where the relaxation stopped."]}}, "run_times": {"this_calculation": ["VASP, AM05 single point, 2 runs (12 atoms, 16 k-points, spin-polarised, light settings): 35 to 70 s each on 16 vCPUs (AMD EPYC).", "The learned potential PET-OMat, finite-difference Hessian to precondition DFT's relaxation, 9 runs (12 atoms): 10 to 14 s each on 4 vCPUs (AMD EPYC), summing to 1.8 min.", "VASP, AM05 relaxation, 9 runs (12 atoms): from 8.2 min (8 k-points, 7 steps) to 50 min (36 k-points, 5 steps) on 16 vCPUs, summing to 3.3 h.", "VASP, AM05 single point with band energies (12 atoms, 18 k-points, bands at 101 k-points): 16 min on 16 vCPUs (AMD EPYC).", "Together these used 58 vCPU-hours."]}}